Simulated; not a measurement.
{"formula": "AsP", "space_group": "C2/m", "property": "one free layer's structure and bands, and the energy to peel it off the crystal", "method": {"name": "r²SCAN+rVV10, with HSE06 for the gap that is marked so", "program": "dft", "known_error": "In our tests its exfoliation energies lay within the wide scatter of measurements for three crystals and 35% under the one measurement for a fourth, the gaps of 11 monolayers were on average a fifth narrower than tunnelling spectra give on a substrate (which itself narrows them), and the ionisation energies of three dichalcogenides were within 0.15 eV of the usual values on a substrate, so that with the narrow gaps their affinities came out 0.4 to 0.6 eV too large, while wide-gap BN's ionisation energy was 1.5 eV too small. Those tests were all without HSE06."}, "notes": ["The layer's values leave out spin–orbit coupling.", "The layer was relaxed with about 14 Å of vacuum between its images, keeping its symmetry, and wasn't tested for distortions or unstable vibrations. Its cell is converged to about 0.3% by its stress, with any steps made between relaxations in fixed cells.", "The space group and the ground state are the bulk crystal's, as are the sizes of the errors in the later notes, though their warnings about the method hold for the layer too."], "caution": "Some of these results are doubtful; see the notes after them.", "structure": {"free_layer": {"layer_group_in_its_standard_setting": "p2/m11", "cell": {"a": 3.461, "b": 4.656, "gamma": 90.0}, "columns": ["element", "x", "y", "height_Å"], "atoms": [["As", 0.0, 0.0928, -1.173], ["As", 0.0, 0.9072, 1.173], ["P", 0.5, 0.4316, -1.06], ["P", 0.5, 0.5684, 1.06]], "relaxed_in": "r²SCAN+rVV10"}, "bulk_crystal": {"cell": {"a": 10.899, "b": 3.485, "c": 4.545, "beta": 88.06}, "sites": [["As", "4i", 0.1091, 0, 0.4023], ["P", "4i", 0.4018, 0, 0.9439]], "relaxed_in": "r²SCAN+rVV10", "starting_structure": "a calculated one from the Materials Project"}}, "values": {"exfoliation_energy_meV_per_Å2": 26.5, "exfoliation_energy_meV_per_atom": 105, "layer_band_gap_eV": 1.08, "layer_gap_is_direct": true, "layer_valence_top_at": "Γ", "layer_conduction_bottom_at": "Γ", "layer_band_gap_hse06_eV": 1.53, "layer_ionisation_energy_eV": 5.08, "layer_electron_affinity_eV": 4.0, "layer_magnetic_order": "none", "layer_thickness_between_outermost_nuclei_Å": 2.35, "layer_strain_when_freed_percent": {"least": -0.7, "greatest": 2.4}, "layer_spacing_in_the_crystal_Å": 5.45, "shortest_contact_between_layers_Å": 3.67}, "ground_state": {"method": "r²SCAN+rVV10", "program": "dft", "energy_above_hull_meV_per_atom": 25, "magnetic_order": "none"}, "notes_on_the_results": {"notes": ["Where the edges lie is less sure than the gap, since other valleys may come close.", "In HSE06, by the DFT code, at the same positions and without spin–orbit coupling, the layer's gap is 1.53 eV, direct or nearly so. The crystal's gap in HSE06 is 0.43 eV.", "The shortest contact between the crystal's layers is As–As, which may be partly a chemical bond, unlike those in the van der Waals crystals of our tests.", "The remaining notes are on the crystal's structure and ground state.", "An estimate puts this formula's other structure higher. It rests on a stored DFT result in the DFT code's r²SCAN, shifted by a fit to the scale of the DFT code's r²SCAN+rVV10. Only the shift depends on a structure that a learned potential relaxed.", "In r²SCAN+rVV10, a gap as narrow as this crystal's is often half the real one, or less."]}, "run_times": {"this_property": ["r²SCAN+rVV10 single point, 3 runs (4 atoms, 2,304 k-points): 11 to 16 s each on 16 vCPUs (AMD EPYC), summing to 41 s.", "r²SCAN+rVV10 single point, 2 runs (4 atoms, cell with vacuum): 7 s (35 k-points) and 17 s (192 k-points) on 4 vCPUs (AMD EPYC).", "r²SCAN+rVV10 relaxation in a fixed cell, 5 runs (4 atoms, 192 k-points, cell with vacuum): from 7 s to 11 s (both of those: 6 steps) on 16 vCPUs (AMD EPYC), summing to 43 s.", "r²SCAN+rVV10 single point with band energies, 2 runs (4 atoms, 35 k-points, cell with vacuum): 11 s (bands at 84 k-points) and 17 s (bands at 11 k-points) on 4 vCPUs.", "HSE06 single point with band energies, 3 runs (4 atoms): from 10 s (162 k-points, bands at 6 k-points) to 12 s (70 k-points, bands at 5 k-points) on 16 vCPUs (AMD EPYC), summing to 33 s.", "Together these used 35 vCPU-minutes."]}}